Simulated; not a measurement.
{"formula": "Ba2Sr4N3I3", "space_group": "P-3m1", "property": "relaxed structure and formation energy", "method": {"name": "r²SCAN+rVV10", "program": "dft"}, "notes": ["A learned potential took the relaxation's first steps, and DFT finished it. No distortion of lower symmetry was looked for, except any that an order of spins or orbitals brings, so the crystal may be unstable against one.", "The values with spin–orbit coupling rest on a further run, with no atom moved. All the others leave it out.", "The hull is built from a list of measured and predicted phases of these elements, in the same method. Most of those were relaxed by a learned potential and then loosely by DFT, which in a few left the potential's cell as it was.", "A label such as Sr1 counts that element's sites, in the structure's order.", "Our list of phases has no other structure of this formula, so none was compared.", "The gap in r²SCAN+rVV10 is typically 20 to 30% too narrow, by our tests."], "values": {"formation_energy_eV_per_atom": -1.331, "energy_above_hull_meV_per_atom": 7, "cohesive_energy_eV_per_atom": 3.91, "band_gap_eV": 1.24, "gap_is_direct": true, "least_direct_gap_eV": 1.24, "density_g_per_cm3": 5.17, "volume_Å3_per_atom": 28.05, "magnetic_order": "none", "formation_energy_with_spin_orbit_eV_per_atom": -1.324, "band_gap_with_spin_orbit_eV": 1.24, "least_direct_gap_with_spin_orbit_eV": 1.24, "dimensions_of_bonding": 3, "is_polar": false, "nearest_neighbours_Å": {"Sr–N": 2.67, "Ba–N": 2.76, "Sr–I": 3.43}, "neighbours": {"Ba": "3 N at 2.76 Å and 3 I at 3.61 Å [BaN₃I₃ octahedron, angles 68 to 98°]", "Sr1 and Sr2": "3 N at 2.67 Å and 3 I at 3.43 to 3.44 Å [SrN₃I₃ octahedron, angles 72 to 98°]", "N1": "6 Ba at 2.76 Å", "N2": "6 Sr at 2.67 Å", "I1": "6 Sr at 3.44 Å", "I2": "3 Sr at 3.43 Å and 3 Ba at 3.61 Å"}, "shortest_distances_of_other_pairs_Å": {"Sr–Sr": 3.5, "Ba–Ba": 3.77}, "lowest_mixture_of_other_formulas": [{"formula": "Sr2NI", "space_group": "R-3m", "share_of_atoms": 0.667, "formation_energy_eV_per_atom": -1.35, "structure_is_from": "the Materials Project"}, {"formula": "Ba2NI", "space_group": "R-3m", "share_of_atoms": 0.333, "formation_energy_eV_per_atom": -1.312, "structure_is_by_analogy": true}], "energy_above_that_mixture_meV_per_atom": 7}, "structure": {"cell": {"a": 4.047, "c": 23.724}, "sites": [["Ba", "2d", "1/3", "2/3", 0.0623], ["Sr", "2c", 0, 0, 0.2842], ["Sr", "2d", "1/3", "2/3", 0.6062], ["N", "1a", 0, 0, 0], ["N", "2d", "1/3", "2/3", 0.339], ["I", "1b", 0, 0, 0.5], ["I", "2d", "1/3", "2/3", 0.8217]], "relaxed_in": "r²SCAN+rVV10", "before_relaxation": {"source": "a calculated one, made by putting other elements into a structure from the Materials Project or the Crystallography Open Database and relaxing it with the learned potential PET-OMat", "space_group": "P-3m1", "cell": {"a": 4.093, "c": 24.109}, "sites": [["Ba", "2d", "1/3", "2/3", 0.0623], ["Sr", "2c", 0, 0, 0.2844], ["Sr", "2d", "1/3", "2/3", 0.6066], ["N", "1a", 0, 0, 0], ["N", "2d", "1/3", "2/3", 0.3392], ["I", "1b", 0, 0, 0.5], ["I", "2d", "1/3", "2/3", 0.8213]]}}, "notes_on_the_results": {"notes": ["Through its 3 N and 3 I, Ba shares edges with 9 Ba and 3 Sr, and corners with 3 Ba (Ba–N–Ba 180°) and 3 Sr. Through its 3 N and 3 I, Sr1 shares edges with 3 Ba and 9 Sr, and corners with 3 Ba and 3 Sr (Sr–N–Sr 180°). Through its 3 N and 3 I, Sr2 shares edges with 12 Sr, and corners with 6 Sr (Sr–N/I–Sr 180°).", "The formation energy is relative to bcc Ba, fcc Sr (ferromagnetic in r²SCAN+rVV10, unlike the real metal; the moments lower that metal by about 8 meV per Sr atom), N₂ molecules and solid I₂.", "No moments survive from a start with parallel spins.", "The band gap is direct, at M."], "on_the_method": {"known_error": "On compounds with a large volume per atom in our tests, it missed measured formation enthalpies by 0.06 eV per atom and volumes by 1.7% on average. Its competing phases and elements may have used any of our builds. Put on one zero, their energies agreed within 0.13 meV per atom in nine of ten, but about one magnetic run in fifty ended in another state."}}, "run_times": {"relaxation_and_ground_state": ["The learned potential PET-MAD, first guess at the structure, which DFT may not use (12 atoms): 24 s on 4 vCPUs (AMD EPYC).", "r²SCAN+rVV10 single point, 3 runs (12 atoms): from 10 s (25 k-points) to 18 s (144 k-points) on 4 vCPUs (Intel Xeon), summing to 40 s.", "r²SCAN+rVV10 relaxation (12 atoms, 36 k-points, 5 steps): 18 s on 4 vCPUs (Intel Xeon).", "r²SCAN+rVV10 single point with band energies, 2 runs (12 atoms, 36 k-points): 16 s (bands at 32 k-points) and 18 s (bands at 19 k-points) on 4 vCPUs (Intel Xeon).", "r²SCAN+rVV10+SOC single point with band energies (12 atoms, 25 k-points, bands at 9 k-points): 9 s on 16 vCPUs (Intel Xeon).", "Together these used 10 vCPU-minutes."]}}